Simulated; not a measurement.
{"property": "core-level binding energies and their shifts (XPS)", "surface": "bare Ru(0001)", "species": "BuOH (butanol), adsorbed whole. Its O is bonded to 1 Ru of the surface.", "structure_from": "r²SCAN+rVV10 in our DFT code relaxed it, after a search with a learned potential. It's the lowest structure found in which the adsorbate stays whole, and its reactions, which may lead lower, weren't searched for. In that functional it lies at -1.29 eV from the clean slab and the free adsorbate.", "series": ["Core levels after adsorption of water and the alcohols, ROH, on bare Ru(0001), changing the group R", "Core levels after adsorption of butyl compounds, BuX, on bare Ru(0001), changing the head group X", "Core levels after adsorption of BuOH on the close-packed faces of bare metals, changing the metal", "Core levels after adsorption of BuOH on the metals, nitrides and oxides that meet in selective deposition, changing the surface", "Core levels after adsorption of BuOH on Ru(0001), changing how the surface is ended"], "slab": "The slab was cut from the bulk crystal, with 4 atomic layers. The lowest 2 are held at the bulk's places. Here its cell has 64 Ru, 4 C, O and 10 H in all, on 1.01 nm², which makes 0.99 of the added species per nm².", "definition": "A binding energy is the energy that takes one electron out of that atom's core shell, with the other electrons relaxed and the nuclei held, as in the main line of an X-ray photoelectron spectrum (XPS). It counts from the Fermi level. For a shift from a gas, the clean face's work function is added. A shift is this line less the other, so that a positive one is a higher binding energy. Its initial-state part is the change in the depth of the shell's Kohn–Sham level without a hole, and its final-state part is the rest, which is negative where the hole is better screened. Satellites, multiplets and vibrations are left out.", "method": "Plane-wave PAW DFT in VASP 6.6.1, in r²SCAN, RPBE and PBEsol, all on that one structure, with a cutoff of 450 eV, real-space projectors, Gaussian smearing of 0.15 eV, a shifted 3×3 mesh, and the Coulomb kernel cut off across the vacuum. The PAW files are Ru, C, O and H. Each energy is the difference of two self-consistent total energies, with and without the hole (ΔSCF). The hole is spherical and has no spin, and the rest of the core is frozen. The runs have no spin. The electron goes to the Fermi level. Our own classical correction, for a charge and its mirror image with the calculated dipole, takes out the repulsion of the hole's periodic images. Charges are Bader's, from critic2, and count the hole's own. They're only a rough guide to a shift, since a hole makes its atom's basin swell, and the border between two atoms of one element moves easily. So a species' gain of Bader electrons overstates what the hole draws from the slab, most of all where its atom is bonded to the surface. A bond here is a distance within about 0.4 Å of the sum of two covalent radii.", "scale": "The calculation gives only differences, so each functional is made to match one measured line of each element, which no shift depends on: O 1s at 539.9 eV in H2O gas (as given by Ozaki et al., 2016); C 1s at 290.84 eV in CH4 gas (as given by Wang and Chong, 2025); Ru 3d5/2 at 280 eV from the Fermi level in ruthenium (as given by the X-Ray Data Booklet).", "known_errors": "Our lab check was on faces of metals, clean and with atoms or small molecules. r²SCAN missed 19 measured shifts of the substrate's own top atoms by 0.07 eV on average, or 20% of their mean size (RPBE by 0.06 eV and PBEsol by 0.06 eV), and by 0.1 at most, and had the right sign in 15 of the 15 of 0.2 eV or more. It missed 34 binding energies by 0.20 eV on average, or 0.05% (RPBE by 0.26 eV and PBEsol by 0.27 eV), and by 0.7 at most. In a change of those from one species or surface to another it missed by 0.29 eV, or 23% of the changes' mean size. That met our own marks. It had no case like this one, with such a species on this sort of substrate, so these values' errors may be larger. On the molecules by which we chose the PAW files, r²SCAN's shifts differed on average from those of all-electron PySCF, whose whole core relaxes, by 0.03 eV for O (2%; 8 molecules; 0.05 eV in the final-state part alone), 0.05 eV for C (1%; 10 molecules; 0.03 eV in the final-state part alone) and 0.34 eV for Ru (5%; 3 molecules; 0.07 eV in the final-state part alone). In tests on Al, Cu or Ru, a line moved by 0.02 eV on average and 0.07 at most with the holes twice as far apart, at the same coverage (6 holes, in PBEsol); by 0.01 eV on average and 0.02 at most with a finer k-mesh (6 holes, in PBEsol); by 0.04 eV on average and 0.14 at most with a cutoff of 600 eV and exact projectors (6 holes, in r²SCAN). At the top of a tall species the holes' distance moved one by 0.11 eV. No thicker slab of a metal was tested. No shift of a surface species from a free molecule was checked against measurements, and such a one also has the error of the face's vacuum level. The lines are for this coverage, and include the field of the species in the other cells. In three PBEsol tests outside metals, a quarter of the coverage moved a line by 0.14 to 0.37 eV, or 14 to 27% of the species' change to the vacuum level. A line also depends on its structure: bonds 0.02 Å shorter moved one molecule's Hf 4f by 0.22 eV.", "substrate": {"about": "Its own lines are of a hole in a supercell of 96 atoms of the bulk crystal, at the slab's calculated lattice. The scales' crystals have lattices of their own, so even a pure metal's line can differ a little from the one that sets its scale.", "binding_energy_eV": {"Ru 3d5/2": {"r²SCAN": 279.99, "RPBE": 280.0, "PBEsol": 279.99}}, "clean_face's_work_function_eV": {"r²SCAN": 5.05, "RPBE": 4.87, "PBEsol": 5.17}, "work_function_with_the_species_in_r²SCAN_eV": 3.93}, "lines": [{"line": "O 1s", "atom": "O1", "which_is": "O in BuOH, bonded to H and C, and to Ru of the surface", "atoms_like_it_with_itself": 1, "bond_lengths_ang": {"H": [0.97], "C": [1.45], "surface Ru": [2.24]}, "height_over_the_clean_face's_outermost_heavy_atom_ang": 2.3, "binding_energy_eV": {"r²SCAN": 532.96, "RPBE": 532.91, "PBEsol": 532.93}, "shifts": [{"from": "free BuOH's O bonded to H and C", "eV": {"r²SCAN": -0.63, "RPBE": -0.82, "PBEsol": -0.6}, "initial-state_part_in_r²SCAN_eV": 2.62, "final-state_part_in_r²SCAN_eV": -3.25}], "in_r²SCAN": {"bader_charge_without_and_with_the_hole_e": [-1.18, -0.86], "species'_gain_of_bader_electrons_with_the_hole": 0.5, "correction_for_the_hole's_images_already_included_eV": -0.02}}, {"line": "C 1s", "atom": "C2", "which_is": "C in BuOH, bonded to 2 H, O and C", "atoms_like_it_with_itself": 1, "bond_lengths_ang": {"H": [1.09, 1.1], "O": [1.45], "C": [1.51]}, "height_over_the_clean_face's_outermost_heavy_atom_ang": 3.2, "binding_energy_eV": {"r²SCAN": 286.41, "RPBE": 286.32, "PBEsol": 286.25}, "shifts": [{"from": "free BuOH's C bonded to 2 H, O and C", "eV": {"r²SCAN": -0.63, "RPBE": -0.81, "PBEsol": -0.68}, "initial-state_part_in_r²SCAN_eV": 1.75, "final-state_part_in_r²SCAN_eV": -2.38}], "in_r²SCAN": {"bader_charge_without_and_with_the_hole_e": [0.44, -0.64], "species'_gain_of_bader_electrons_with_the_hole": 0.45, "correction_for_the_hole's_images_already_included_eV": -0.06}}, {"line": "C 1s", "atom": "C3", "which_is": "C in BuOH, bonded to 2 H and 2 C", "atoms_like_it_with_itself": 2, "bond_lengths_ang": {"H": [1.1, 1.11], "C": [1.52, 1.52]}, "height_over_the_clean_face's_outermost_heavy_atom_ang": 3.3, "binding_energy_eV": {"r²SCAN": 284.63, "RPBE": 284.61, "PBEsol": 284.52}, "shifts": [{"from": "free BuOH's C bonded to 2 H and 2 C (the mean of 2 such atoms, at 290.44 eV in r²SCAN, which lie from 290.39 to 290.48)", "eV": {"r²SCAN": -0.76, "RPBE": -0.92, "PBEsol": -0.81}, "initial-state_part_in_r²SCAN_eV": 1.5, "final-state_part_in_r²SCAN_eV": -2.26}], "in_r²SCAN": {"bader_charge_without_and_with_the_hole_e": [0.08, -1.06], "species'_gain_of_bader_electrons_with_the_hole": 0.36, "range_of_the_like_atoms'_initial-state_shifts_from_this_one_eV": [0.0, 0.29], "correction_for_the_hole's_images_already_included_eV": -0.09}}, {"line": "C 1s", "atom": "C4", "which_is": "C in BuOH, bonded to 3 H and C", "atoms_like_it_with_itself": 1, "bond_lengths_ang": {"H": [1.09, 1.09, 1.1], "C": [1.52]}, "height_over_the_clean_face's_outermost_heavy_atom_ang": 3.4, "binding_energy_eV": {"r²SCAN": 284.44, "RPBE": 284.44, "PBEsol": 284.3}, "shifts": [{"from": "free BuOH's C bonded to 3 H and C", "eV": {"r²SCAN": -0.94, "RPBE": -1.09, "PBEsol": -0.98}, "initial-state_part_in_r²SCAN_eV": 1.25, "final-state_part_in_r²SCAN_eV": -2.19}], "in_r²SCAN": {"bader_charge_without_and_with_the_hole_e": [-0.02, -1.13], "species'_gain_of_bader_electrons_with_the_hole": 0.33, "correction_for_the_hole's_images_already_included_eV": -0.11}}, {"line": "Ru 3d5/2", "atom": "Ru5", "which_is": "surface Ru bonded to 9 Ru, and to O of the species", "atoms_like_it_with_itself": 1, "bond_lengths_ang": {"Ru": "2.60 to 2.73", "species O": [2.24]}, "height_over_the_clean_face's_outermost_heavy_atom_ang": 0.0, "binding_energy_eV": {"r²SCAN": 279.82, "RPBE": 279.81, "PBEsol": 279.85}, "shifts": [{"from": "the substrate's own line", "eV": {"r²SCAN": -0.17, "RPBE": -0.18, "PBEsol": -0.14}, "initial-state_part_in_r²SCAN_eV": -0.13, "final-state_part_in_r²SCAN_eV": -0.04}], "in_r²SCAN": {"bader_charge_without_and_with_the_hole_e": [0.11, -0.17], "correction_for_the_hole's_images_already_included_eV": 0.0}}], "agreement_of_the_functionals": {"shifts_whose_sign_they_agree_on": 5, "shifts_whose_sign_they_disagree_on": 0, "their_mean_span": "0.15 eV, or 24% of the shifts' mean size"}, "clean_face's_top_atoms'_binding_energies_in_r²SCAN_eV": ["Ru bonded to 9 Ru, 0.0 Å deep: 279.65", "Ru bonded to 12 Ru, 2.0 Å deep: 280.16"], "structure": {"about": "In Å, with z along the outward normal. The atoms with lines are numbered, and the rest of the species and the slab's nearest atoms follow.", "cell_ang": [[10.788, 0.0, 0.0], [-5.394, 9.343, 0.0], [0.0, 0.0, 21.0]], "atoms": ["O1 0.00 0.00 0.00", "C2 0.05 -1.14 0.89", "C3 -2.50 -0.95 1.04", "C4 -3.78 -1.74 1.17", "Ru5 -0.05 -0.14 -2.24", "C -1.28 -1.85 0.87", "H -3.78 -2.37 2.07", "H -4.66 -1.09 1.19", "H -3.91 -2.42 0.31", "H -2.36 -0.30 1.91", "H -2.57 -0.27 0.17", "H -1.26 -2.62 1.64", "H -1.39 -2.43 -0.08", "H 0.26 -0.76 1.89", "H 0.86 -1.82 0.57", "H 0.82 0.51 0.09", "Ru -1.40 -2.50 -2.27", "Ru -2.77 -0.13 -2.27", "Ru -4.10 -2.48 -2.27", "Ru -1.39 0.63 -4.32", "Ru -0.04 -1.71 -4.32", "Ru 1.30 0.63 -4.32", "Ru -1.41 2.21 -2.28", "Ru 1.32 -2.50 -2.28", "Ru 2.67 -0.14 -2.28", "Ru 1.32 2.22 -2.28", "Ru -0.04 -4.82 -2.28", "Ru 2.64 4.52 -2.27"]}, "run_times": ["the ground state of a slab in VASP, in PBEsol and then RPBE and then r²SCAN (79 atoms): 1,327 s on 16 vCPUs (AMD EPYC).", "a core hole of a slab in VASP, in PBEsol and then RPBE and then r²SCAN, 5 runs (79 atoms): 1,013 to 2,857 s each on 16 vCPUs (AMD EPYC, Intel Xeon)."]}